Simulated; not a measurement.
{"material": "amorphous Si₀.₇Sr₀.₃O₁.₂₄N₀.₃₁ on GaN", "family": "amorphous insulators on GaN and silicon carbide", "design": {"channel": "GaN", "host": "Si", "guest": "Sr", "share": 0.3, "nitrogen": 0.2}, "what": "one cell of amorphous Si₀.₇Sr₀.₃O₁.₂₄N₀.₃₁", "formula": "Sr14N14O57Si32", "method": "Quenched from the melt with the learned potential PET-MAD, which also gave the vibrations, and relaxed with its cell in r²SCAN (our DFT code). The gap with vibrations is from one snapshot, so its difference from the gap at rest is noisy. A gap is at Γ. It passes over one filled level for every 20 anions, and up to as many empty ones that are spread over fewer than ten atoms. The optical permittivity is from r²SCAN in VASP.", "check_against_measurements": {"summary": "Barriers for holes were compared with 18 photoemission values from three groups, mostly of simple oxides on GaN. A change of insulator within one group's values was 0.63 eV off, against 1.03 eV for predicting no change, but among the metal oxides alone it was hardly better than predicting no change. Barriers for electrons failed the same check (1.6 eV off, no better than no change), and oxynitrides, the interface's own dipole and the other properties are unchecked.", "properties": {"barrier for holes": {"bar": "missed, with an error in a change of 0.63 eV, where 0.5 was allowed and predicting no change gives 1.03", "least_change_taken_as_resolved": "0.65 eV"}}, "failed": {"barrier for electrons": "an error in a change of 1.63 eV, against a bar of 0.50 and 1.60 for predicting no change"}}, "known_limit": "Against 12 measured cases on GaN and SiC, ten of this method's conduction edges were within about 0.8 eV, as often high as low. MgO's was about 3 eV too low, and that of an oxide of Al and Ti 1.5 eV too high. So a change in the barrier for electrons between insulators was no better than predicting none.", "caveats": ["By our own rule, a cell is partly crystallised if its cations' strongest Bragg peak is over half a perfect crystal's. Glassy ones have 0.15 to 0.4 of it, and some lie between.", "The hybrid's gaps of these glasses can miss those of real films by about 2 eV either way. Silica's is 9.9 eV against a measured 8.9 (Afanas'ev and Stesmans, 2000), and MgO's barriers on GaN are 2.3 eV for holes and 0.1 for electrons, against a measured 1.2 and 2.8 (Supardan and colleagues, 2019)."], "quench_ps": 13.8, "partly_crystallised": false, "density_g_cm3": 3.045, "optical_permittivity_zz": 2.656, "gap_ev": {"r2scan": 3.878, "hse06": 4.781, "dielectric_dependent_pbe0": 6.616, "dielectric_dependent_pbe0_with_vibrations": 6.356}, "cations": {"Si": {"anions_around": 4.0, "median_bond_angstrom": 1.65}, "Sr": {"anions_around": 6.0, "median_bond_angstrom": 2.591}}, "largest_force_left_ev_angstrom": 0.053, "structure_from_learned_potential": {"lattice_angstrom": [[12.103, 0.0, 0.0], [0.0, 12.103, 0.0], [0.0, 0.0, 12.103]], "sites_fractional": [["O", 0.4205, 0.6334, 0.8508], ["N", 0.2069, 0.2496, 0.8101], ["O", 0.8325, 0.4041, 0.9429], ["O", 0.177, 0.5358, 0.5187], ["Si", 0.2779, 0.451, 0.4779], ["O", 0.3731, 0.1531, 0.4924], ["N", 0.5214, 0.9856, 0.9567], ["Si", 0.8237, 0.0452, 0.2409], ["Sr", 0.5992, 0.7418, 0.9114], ["Si", 0.148, 0.6659, 0.5206], ["O", 0.9483, 0.9984, 0.2841], ["Si", 0.0307, 0.0235, 0.8517], ["Si", 0.8398, 0.4712, 0.4343], ["O", 0.6157, 0.9867, 0.1598], ["Si", 0.3555, 0.7312, 0.7924], ["O", 0.7957, 0.4181, 0.5555], ["Si", 0.5968, 0.4874, 0.4149], ["Sr", 0.9958, 0.5705, 0.246], ["Si", 0.1388, 0.4031, 0.0795], ["Si", 0.9092, 0.8692, 0.3082], ["O", 0.5238, 0.4364, 0.3074], ["O", 0.3385, 0.4226, 0.2111], ["O", 0.7451, 0.5966, 0.9055], ["O", 0.8353, 0.6111, 0.4589], ["Si", 0.338, 0.8084, 0.5503], ["Si", 0.0796, 0.2306, 0.7507], ["O", 0.2286, 0.3558, 0.3909], ["N", 0.5735, 0.6172, 0.4118], ["O", 0.4279, 0.6145, 0.2], ["O", 0.5764, 0.1835, 0.0697], ["O", 0.0145, 0.7231, 0.8436], ["Si", 0.2855, 0.2764, 0.9215], ["O", 0.5495, 0.1591, 0.3543], ["Sr", 0.6452, 0.6146, 0.2062], ["Sr", 0.0829, 0.956, 0.603], ["N", 0.8823, 0.8455, 0.4492], ["Sr", 0.1822, 0.4496, 0.7241], ["Si", 0.4059, 0.9033, 0.9487], ["N", 0.0251, 0.1034, 0.7425], ["O", 0.9113, 0.7221, 0.6374], ["O", 0.4122, 0.8015, 0.0347], ["N", 0.304, 0.938, 0.5812], ["O", 0.2932, 0.1953, 0.0323], ["O", 0.3245, 0.3997, 0.5876], ["O", 0.1588, 0.3194, 0.1859], ["Si", 0.6101, 0.0136, 0.848], ["Sr", 0.898, 0.7702, 0.0369], ["O", 0.8791, 0.1985, 0.9787], ["O", 0.9526, 0.7721, 0.2339], ["O", 0.0934, 0.9092, 0.8044], ["N", 0.7676, 0.1529, 0.3015], ["Sr", 0.3859, 0.231, 0.6822], ["Sr", 0.6008, 0.2781, 0.8921], ["Si", 0.1203, 0.8026, 0.8854], ["Sr", 0.8231, 0.4727, 0.7493], ["O", 0.2434, 0.7453, 0.4719], ["Sr", 0.5495, 0.9509, 0.6166], ["N", 0.9501, 0.425, 0.3763], ["O", 0.0199, 0.3577, 0.0375], ["O", 0.1213, 0.7074, 0.6475], ["O", 0.0977, 0.0616, 0.9624], ["Si", 0.9347, 0.3152, 0.9465], ["Si", 0.0095, 0.6711, 0.7177], ["O", 0.7209, 0.4576, 0.3605], ["Si", 0.6557, 0.8666, 0.2025], ["O", 0.6644, 0.4577, 0.0659], ["O", 0.0342, 0.688, 0.4535], ["O", 0.909, 0.9864, 0.9081], ["N", 0.7684, 0.9105, 0.2862], ["O", 0.2328, 0.3931, 0.9811], ["O", 0.0037, 0.542, 0.7266], ["O", 0.6718, 0.3345, 0.7087], ["O", 0.1635, 0.0766, 0.4743], ["O", 0.8472, 0.576, 0.0991], ["Si", 0.3084, 0.1203, 0.142], ["Si", 0.2676, 0.3218, 0.2643], ["Si", 0.2899, 0.0329, 0.4767], ["Si", 0.9076, 0.7144, 0.5007], ["N", 0.3353, 0.1995, 0.2596], ["O", 0.2097, 0.0247, 0.144], ["Si", 0.4166, 0.1267, 0.3608], ["Sr", 0.3169, 0.6052, 0.0292], ["O", 0.9866, 0.3136, 0.8244], ["Si", 0.412, 0.5119, 0.2802], ["O", 0.3499, 0.7264, 0.6587], ["Si", 0.5384, 0.0582, 0.0776], ["O", 0.4078, 0.304, 0.876], ["O", 0.6479, 0.8999, 0.7914], ["O", 0.698, 0.7894, 0.1001], ["Si", 0.6792, 0.1353, 0.4101], ["Sr", 0.3725, 0.8437, 0.2355], ["O", 0.5533, 0.1002, 0.7632], ["Si", 0.745, 0.9025, 0.4361], ["O", 0.4158, 0.8493, 0.8222], ["N", 0.6917, 0.0181, 0.482], ["Sr", 0.653, 0.3031, 0.208], ["O", 0.3505, 0.5307, 0.3982], ["O", 0.4554, 0.7984, 0.4843], ["O", 0.6918, 0.234, 0.5023], ["O", 0.4172, 0.0413, 0.1354], ["Si", 0.7718, 0.513, 0.0079], ["O", 0.6681, 0.8043, 0.488], ["O", 0.7141, 0.0795, 0.9125], ["O", 0.2893, 0.9673, 0.9525], ["Si", 0.8317, 0.0737, 0.9762], ["N", 0.1146, 0.841, 0.0176], ["Si", 0.6825, 0.3426, 0.578], ["Si", 0.5639, 0.7505, 0.4147], ["O", 0.1383, 0.5306, 0.1121], ["O", 0.5797, 0.4142, 0.5253], ["O", 0.8291, 0.0347, 0.1048], ["Sr", 0.0422, 0.2575, 0.4464], ["O", 0.0823, 0.2971, 0.6347], ["N", 0.5684, 0.8024, 0.2857], ["N", 0.3634, 0.9986, 0.3608], ["O", 0.2301, 0.7311, 0.8492], ["Si", 0.1738, 0.969, 0.0248]]}, "structure_after_r2scan": {"lattice_angstrom": [[12.201, 0.129, -0.063], [0.129, 12.196, 0.028], [-0.063, 0.028, 11.852]], "sites_fractional": [["O", 0.4194, 0.6354, 0.8543], ["N", 0.2066, 0.2469, 0.8115], ["O", 0.8334, 0.403, 0.9437], ["O", 0.1824, 0.5392, 0.526], ["Si", 0.2829, 0.4542, 0.4846], ["O", 0.3761, 0.1486, 0.4986], ["N", 0.5167, 0.9918, 0.9507], ["Si", 0.8216, 0.0395, 0.241], ["Sr", 0.5998, 0.7424, 0.9011], ["Si", 0.1457, 0.667, 0.5232], ["O", 0.9444, 0.9899, 0.2891], ["Si", 0.031, 0.0273, 0.8479], ["Si", 0.8415, 0.4656, 0.4298], ["O", 0.616, 0.9868, 0.1558], ["Si", 0.353, 0.7324, 0.7932], ["O", 0.8, 0.4134, 0.5532], ["Si", 0.6014, 0.4867, 0.4141], ["Sr", 0.9915, 0.5677, 0.2455], ["Si", 0.1357, 0.4045, 0.0791], ["Si", 0.9044, 0.8626, 0.3106], ["O", 0.5255, 0.4384, 0.3062], ["O", 0.3397, 0.4261, 0.2124], ["O", 0.7456, 0.5943, 0.8978], ["O", 0.8348, 0.6049, 0.456], ["Si", 0.3347, 0.8052, 0.5473], ["Si", 0.081, 0.2331, 0.7487], ["O", 0.2349, 0.3609, 0.3959], ["N", 0.577, 0.616, 0.412], ["O", 0.4236, 0.6174, 0.202], ["O", 0.5738, 0.1848, 0.0684], ["O", 0.0141, 0.7304, 0.8497], ["Si", 0.2838, 0.2773, 0.9237], ["O", 0.551, 0.1602, 0.3594], ["Sr", 0.642, 0.6147, 0.2], ["Sr", 0.0852, 0.9584, 0.5968], ["N", 0.8763, 0.8359, 0.4531], ["Sr", 0.1906, 0.4479, 0.7351], ["Si", 0.4053, 0.9076, 0.9456], ["N", 0.0301, 0.1067, 0.7356], ["O", 0.9063, 0.7056, 0.6429], ["O", 0.4148, 0.8071, 0.0341], ["N", 0.305, 0.9346, 0.5805], ["O", 0.2908, 0.1979, 0.0362], ["O", 0.3308, 0.401, 0.596], ["O", 0.1618, 0.3246, 0.1897], ["Si", 0.6073, 0.018, 0.8426], ["Sr", 0.8949, 0.7663, 0.0346], ["O", 0.876, 0.1978, 0.9805], ["O", 0.9488, 0.7676, 0.2337], ["O", 0.0937, 0.9117, 0.8029], ["N", 0.7651, 0.1482, 0.2994], ["Sr", 0.3838, 0.2261, 0.6874], ["Sr", 0.5993, 0.2878, 0.8925], ["Si", 0.1206, 0.8075, 0.8887], ["Sr", 0.8376, 0.4694, 0.7459], ["O", 0.2353, 0.7477, 0.4701], ["Sr", 0.5395, 0.9568, 0.6071], ["N", 0.9511, 0.4199, 0.3708], ["O", 0.0192, 0.3536, 0.0411], ["O", 0.1162, 0.7122, 0.6499], ["O", 0.0952, 0.0638, 0.9631], ["Si", 0.9336, 0.312, 0.9485], ["Si", 0.0114, 0.6703, 0.7255], ["O", 0.7221, 0.4547, 0.3561], ["Si", 0.6543, 0.8658, 0.1981], ["O", 0.6609, 0.4568, 0.0582], ["O", 0.0307, 0.6806, 0.4545], ["O", 0.9093, 0.9916, 0.8999], ["N", 0.7655, 0.9069, 0.2855], ["O", 0.2282, 0.3946, 0.979], ["O", 0.017, 0.5431, 0.7453], ["O", 0.6835, 0.3351, 0.7131], ["O", 0.1689, 0.0776, 0.4695], ["O", 0.8397, 0.5742, 0.0996], ["Si", 0.3092, 0.1218, 0.1465], ["Si", 0.2718, 0.3261, 0.267], ["Si", 0.294, 0.0313, 0.4762], ["Si", 0.9048, 0.7055, 0.5029], ["N", 0.3372, 0.2024, 0.264], ["O", 0.2122, 0.0285, 0.148], ["Si", 0.4205, 0.1278, 0.3646], ["Sr", 0.3111, 0.6089, 0.0304], ["O", 0.985, 0.3101, 0.8245], ["Si", 0.4129, 0.514, 0.2827], ["O", 0.3456, 0.7222, 0.657], ["Si", 0.5365, 0.0607, 0.075], ["O", 0.4043, 0.3065, 0.8791], ["O", 0.6416, 0.9042, 0.7839], ["O", 0.6968, 0.7897, 0.0937], ["Si", 0.6818, 0.1329, 0.4124], ["Sr", 0.3728, 0.8455, 0.234], ["O", 0.5508, 0.1062, 0.7563], ["Si", 0.7417, 0.8983, 0.4394], ["O", 0.412, 0.8502, 0.8179], ["N", 0.694, 0.0158, 0.485], ["Sr", 0.6541, 0.3022, 0.2066], ["O", 0.3548, 0.5324, 0.4042], ["O", 0.4482, 0.7913, 0.4762], ["O", 0.6976, 0.231, 0.5048], ["O", 0.4182, 0.0443, 0.1359], ["Si", 0.7691, 0.5114, 0.0039], ["O", 0.6605, 0.8054, 0.4903], ["O", 0.7116, 0.0791, 0.9103], ["O", 0.2882, 0.9718, 0.9509], ["Si", 0.8305, 0.074, 0.9727], ["N", 0.1194, 0.8461, 0.0229], ["Si", 0.689, 0.34, 0.5797], ["Si", 0.5624, 0.7483, 0.4125], ["O", 0.1323, 0.5319, 0.1085], ["O", 0.5858, 0.4124, 0.5257], ["O", 0.83, 0.0292, 0.1024], ["Sr", 0.0514, 0.2597, 0.4428], ["O", 0.0852, 0.305, 0.6338], ["N", 0.5685, 0.8009, 0.2813], ["N", 0.3719, 0.0002, 0.3616], ["O", 0.2291, 0.7339, 0.8509], ["Si", 0.175, 0.9729, 0.0267]]}, "run_times": ["r²SCAN and HSE06 on the channel's crystal in our DFT code (4 atoms): 11 s on 16 vCPUs (Intel Xeon).", "melt, quench and vibrations of the glass with PET-MAD, 6 runs (117 atoms): 1,943 to 2,346 s each on 4 vCPUs (AMD EPYC).", "r²SCAN relaxation of the glass in our DFT code, 6 runs (117 atoms): 270 to 652 s each on 16 vCPUs (AMD EPYC, Intel Xeon).", "levels of the glass in our DFT code, once with HSE06 and twice with dielectric-dependent PBE0, 6 runs (117 atoms): 281 to 407 s each on 16 vCPUs (Intel Xeon).", "melt and quench of the insulator on the channel with PET-MAD, 10 runs (296 atoms): 750 to 1,705 s each on 16 vCPUs (AMD EPYC, Intel Xeon).", "r²SCAN relaxation of the stack in our DFT code, 10 runs (386 atoms): 484 to 1,129 s each on 16 vCPUs (Intel Xeon)."]}